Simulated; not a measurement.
{"formula": "C11H11FN2OS", "space_group": "P-1", "property": "Bader charges", "method": {"name": "r²SCAN+rVV10, with Bader's analysis of the density", "program": "our DFT code", "known_error": "In our tests on over 100 crystals, our DFT code's and VASP's mean charges of an element differed by 0.01 e in the median, and by about 0.3 e at most, in perchlorates, where our DFT code's match a calculation with all the electrons."}, "notes": ["Sites are numbered by element in the order of the structure's list, and are given only where an element's atoms differ by 0.05 e or more.", "A Bader charge is not an oxidation state: in a salt it's usually smaller, and in an alloy it also counts how the atoms share the space.", "Our own script averages the atoms' charges, and gives any maximum of the density on a bond between two like atoms of a non-metal or metalloid to those atoms.", "The remaining notes are on the crystal's structure and ground state.", "In a crystal of molecules, the gap in r²SCAN+rVV10 was typically 35 to 45% narrower than by G₀W₀ in our tests."], "structure": {"cell": {"a": 6.263, "b": 8.791, "c": 10.723, "alpha": 112.39, "beta": 93.57, "gamma": 101.83}, "sites": [["C", "2i", 0.0335, 0.2167, 0.2963], ["C", "2i", 0.025, 0.207, 0.5194], ["C", "2i", 0.024, 0.9662, 0.8029], ["C", "2i", 0.0699, 0.7502, 0.3506], ["C", "2i", 0.0888, 0.7988, 0.032], ["C", "2i", 0.1374, 0.9665, 0.1264], ["C", "2i", 0.1241, 0.2993, 0.9901], ["C", "2i", 0.2371, 0.0692, 0.8286], ["C", "2i", 0.2544, 0.683, 0.5674], ["C", "2i", 0.2892, 0.2373, 0.9227], ["C", "2i", 0.3135, 0.7614, 0.3738], ["H", "2i", 0.0212, 0.3795, 0.7166], ["H", "2i", 0.0189, 0.7043, 0.7512], ["H", "2i", 0.0361, 0.8356, 0.3051], ["H", "2i", 0.2114, 0.7451, 0.9747], ["H", "2i", 0.2114, 0.2621, 0.3297], ["H", "2i", 0.3028, 0.047, 0.1454], ["H", "2i", 0.3638, 0.0187, 0.7736], ["H", "2i", 0.3741, 0.7026, 0.2784], ["H", "2i", 0.408, 0.8941, 0.4235], ["H", "2i", 0.4533, 0.3197, 0.9432], ["H", "2i", 0.4814, 0.6174, 0.4478], ["O", "2i", 0.1861, 0.1486, 0.5009], ["N", "2i", 0.0749, 0.7557, 0.5826], ["N", "2i", 0.352, 0.6725, 0.4593], ["S", "2i", 0.3491, 0.6135, 0.6818], ["F", "2i", 0.1736, 0.4631, 0.0816]], "relaxed_in": "r²SCAN+rVV10", "starting_structure": "a measured one from the Crystallography Open Database"}, "values": {"mean_charges_e": {"C": 0.3, "H": 0.11, "O": -1.22, "N": -1.27, "S": -0.07, "F": -0.7}, "charges_of_unlike_sites_e": {"C1": 0.33, "C2": 1.45, "C3": 0.0, "C4": 0.0, "C5": 0.0, "C6": -0.02, "C7": 0.45, "C8": -0.03, "C9": 0.77, "C10": 0.0, "C11": 0.38, "H1": 0.08, "H2": 0.09, "H3": 0.09, "H4": 0.08, "H5": 0.09, "H6": 0.07, "H7": 0.05, "H8": 0.06, "H9": 0.05, "H10": 0.07, "H11": 0.48}, "mean_basin_volumes_Å3": {"C": 9.2, "H": 6.1, "O": 17.3, "N": 12.1, "S": 31.7, "F": 16.4}}, "ground_state": {"method": "r²SCAN+rVV10", "program": "our DFT code", "energy_above_hull_meV_per_atom": 218, "magnetic_order": "none"}, "notes_on_the_results": {"notes": ["The basins leave out 2% of the cell, where the density is under 0.001 electrons per bohr³.", "The remaining notes are on the crystal's structure and ground state.", "Its volume ends 8% smaller than in the measured structure from which it began. The calculation leaves out thermal and zero-point expansion."]}, "run_times": {"this_property": ["Our DFT code, r²SCAN+rVV10 single point with Bader charges (54 atoms, 72 k-points): 34 s on 16 vCPUs (AMD EPYC)."]}}